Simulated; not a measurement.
{"formula": "InGa2Sn2", "space_group": "P4/mbm", "property": "orbital make-up of the electronic states", "method": {"name": "r²SCAN, with Löwdin's projections of the states", "program": "our DFT code", "known_error": "In our tests on 61 crystals, our DFT code and VASP agreed within 0.05 eV on a centre and 1 point on a share nine times in ten, but another choice of orbitals often changes a share by 10 to 60% of itself, and typically moves a centre by 0.1 eV, or by 0.3 for an early metal's d and 0.7 for a metal's p."}, "notes": ["Our DFT code projects the states on free atoms' orbitals, made orthogonal by Löwdin's method, and our own script averages over energy, so counts and shares are approximate.", "A shell's centre is the mean energy of the middle 80% of its filled states, over all its element's atoms, and its marks are the means around their 10% and 90% points. Its count includes its share of the bonds, so a formally empty shell has one too.", "Energies are from the Fermi level, and states are counted down to −17 eV. A shell may have gaps between its marks, so its centre is a mean and needn't be a level. Weight in a distant band can pull a mark far out, and the centre too.", "Densities of states are of both spins, and are converged to about 5%, except beside narrow peaks and in dips. Those at the Fermi level are averaged over about 0.1 eV, so beside a steep edge they take in its tail.", "The rest of the states lies in shells that aren't named, such as most elements' outer s, or in no orbital, as between the atoms.", "These states are calculated without spin–orbit coupling, which would split In 5p and Sn 5p.", "The remaining notes are on the crystal's structure and ground state.", "r²SCAN puts grey tin, the reference for Sn, about 0.1 eV per atom too far below white tin, the metal (against the real difference in Mehl et al., arXiv:2010.07168). So a metal's formation energy can be about 0.1 eV too high for each Sn atom, as our fit to measured intermetallics also finds, with a wide scatter. That changes its energy above the hull only where elemental Sn is a competing phase."], "values": {"filled_shells": {"In 5s": {"electrons_per_atom": 1.4, "centre_eV": -4.41, "lower_mark_eV": -7.6, "upper_mark_eV": -1.3}, "In 5p": {"electrons_per_atom": 1.6, "centre_eV": -3.28, "lower_mark_eV": -9.0, "upper_mark_eV": -0.4}, "Ga 4s": {"electrons_per_atom": 1.4, "centre_eV": -5.16, "lower_mark_eV": -9.5, "upper_mark_eV": -1.2}, "Ga 4p": {"electrons_per_atom": 1.7, "centre_eV": -4.1, "lower_mark_eV": -9.3, "upper_mark_eV": -0.6}, "Sn 5s": {"electrons_per_atom": 1.4, "centre_eV": -6.74, "lower_mark_eV": -10.2, "upper_mark_eV": -2.0}, "Sn 5p": {"electrons_per_atom": 2.4, "centre_eV": -3.48, "lower_mark_eV": -8.0, "upper_mark_eV": -0.6}}, "states_at_the_fermi_level_per_eV_per_atom": 0.48, "mean_states_per_eV_per_atom_in_ranges_from_the_fermi_level": {"−1.5 to 0 eV": 0.45, "−0.3 to 0 eV": 0.46, "0 to 0.3 eV": 0.49, "0 to 1.5 eV": 0.44}, "shares_at_the_fermi_level_percent": {"Sn 5p": 32, "Ga 4p": 24, "In 5p": 18, "Ga 4s": 11, "Sn 5s": 8, "In 5s": 5, "the rest": 3}, "states_at_the_fermi_level_per_eV_per_atom_of_its_element": {"In 5s": 0.12, "In 5p": 0.43, "Ga 4s": 0.14, "Ga 4p": 0.29, "Sn 5s": 0.095, "Sn 5p": 0.38}}, "structure": {"cell": {"a": 8.521, "c": 3.309}, "sites": [["In", "2a", 0, 0, 0], ["Ga", "4h", 0.1395, 0.6395, 0.5], ["Sn", "4g", 0.3449, 0.8449, 0]], "relaxed_in": "r²SCAN", "starting_structure": "a calculated one from the Alexandria database"}, "ground_state": {"method": "r²SCAN", "program": "our DFT code", "energy_above_hull_meV_per_atom": 169, "magnetic_order": "none"}, "notes_on_the_results": {"notes": ["Within 1.5 eV of the Fermi level the density of states, per eV and atom and averaged over about 0.1 eV, is highest (0.51) at +1.40 eV. Within 1.5 eV of the Fermi level it is lowest (0.36) at +0.75 eV."]}, "run_times": {"this_property": ["Our DFT code, r²SCAN single point with density of states (10 atoms, 176 k-points, 1,280-point k-mesh for the density of states): 17 s on 16 vCPUs (AMD EPYC)."]}}